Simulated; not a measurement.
{"step": "Mo(N(CH3)2)3* → Mo(N(CH3)2)2* + N(CH3)2*", "face": "Mo₅Si₃(110)", "about": "Part of a network of reactions for the thermal atomic layer deposition of Mo5Si3 on itself. The slab was cut from the crystal at rev-vdW-DF2's lattice (a = 9.661, c = 4.905 Å), and is 6.8 Å thick, with its lowest 39% of atoms held and Si outermost. In rev-vdW-DF2 it had the lowest surface energy of 18 endings of 3 low-index faces that aren't polar, each in its smallest cell, at chemical potentials midway between those of the film's equilibria with its two neighbouring solids. In rev-vdW-DF2's tests of this slab with Cl, CO and an adatom, a finer k-mesh than the energies' moved an energy of adsorption by up to 0.01 eV (0.7%), a wider cell (where the site was the same) by 0.010 eV (0.5%), and more held layers by 0.11 eV (5.8%), where the percentages are of those energies' mean size.", "method": "Plane-wave PAW DFT in our DFT code. rev-vdW-DF2 made the structures and vibrations, from starts that learned potentials proposed, and r²SCAN+rVV10, optB88-vdW and RPBE are single points on those structures. optB88-vdW is close kin to rev-vdW-DF2, so their agreement shows little, and RPBE has no dispersion, so it binds large fragments too weakly. A star marks what is adsorbed. Each fragment is alone in its cell on a clean face, where a film that grows is crowded and rough. Energies are electronic, with no zero-point energy unless they say so. The slab is Mo50Si40, with its lowest 35 atoms held, in a cell of 1.68 nm² by 25 Å, with a dipole correction. Its k-mesh is 2×2 shifted for structures and 3×3 shifted for energies, which are extrapolated from a Gaussian smearing of 0.2 eV. Each energy had a search for lower electronic states. rev-vdW-DF2's also tested for a magnet, and the other methods have spin only where it found one. Wavenumbers are with the slab held still, so by the reduced mass the stretch of a bond to one of its atoms is too low, by up to about half where that atom is much the lighter. Reactants and products are each at their lowest found, and apart, from runs that aren't among those timed here. Atoms count as bonded within 1.22 times the sum of their covalent radii plus 0.1 Å, and hollows of different stacking aren't told apart.", "search": "The learned potential PET-MAD began 18 scans and 40 guesses with the bonds half made, and refined the lowest, which it also tried at 24 other places. Another learned potential climbed from 32 copies of the lowest tops. DFT tried 2 of the lowest paths, and a lower one may exist. Moves between sites and conformers are taken to be faster than the step. One calculator jumped between all these structures, which is the likely cause of any warning on its trajectory's energy.", "known_errors": ["Against 15 barriers of small molecules on Ru, Rh, Ir and NiAl, derived from measurements (three are those of functionals that match molecular beams, one of them RPBE), the mean absolute error was 0.41 eV (46% of the mean size) in rev-vdW-DF2, 0.50 (55%) in r²SCAN+rVV10, 0.35 (39%) in optB88-vdW and 0.16 (18%) in RPBE. On average rev-vdW-DF2 put the 7 from the gas 0.56 eV (77%) too low, the 5 splittings on the surface 0.29 eV (31%) too low and the 3 recombinations 0.28 eV (22%) too high. In rev-vdW-DF2, 29 differences between them of over 0.2 eV (0.87 on average) were 58% off, and 86% had the right sign. So rev-vdW-DF2 missed our pass mark (0.2 eV and 25%, with differences under 50% off and 85% right in sign). RPBE met it. Trends between faces are barely tested. No measured case had a halogen, a precursor or a large ligand, or was on Mo or a silicide.", "In all 26 whole reactions that were checked against tabulated enthalpies (of metal halides, carbonyls and RuO₄), all four methods put the way from the gaseous precursor to the film too far uphill, by a mean 1.6 to 1.9 eV a molecule (47% to 57% of the mean size). Their spread doesn't show this error, and how it's shared among the steps is unknown.", "A random 162 steps were searched again on PET-MAD alone, about three times as hard and from another seed. In rev-vdW-DF2 its top was over 0.1 eV lower (about 14% of a typical barrier) in 24, and that much higher in 11. Only 10 of the lower ones were converged saddles that lead to the products, and those were at most 0.5 eV lower.", "As a test of the program alone, VASP made r²SCAN+rVV10 single points on the same structures for 1099 steps of smaller fragments without spin. Its barriers differed from our DFT code's by a mean 0.004 eV (0.6% of their mean size), and by at most 0.03."], "outcome": "The top is a saddle that was converged on DFT's forces, with a negative curvature along its mode. DFT relaxations from its two sides gave the structures before and after it. Those could stop at 0.05 eV/Å, so either may be a shelf and no true minimum.", "top_above_the_reactants_eV": {"rev-vdW-DF2": 0.05, "r²SCAN+rVV10": 0.02, "optB88-vdW": 0.0, "RPBE": -0.27, "range": "0.32 eV, of values near zero (0.05 eV without RPBE)"}, "reaction_energy_eV": {"rev-vdW-DF2": -1.16, "r²SCAN+rVV10": -1.22, "optB88-vdW": -1.21, "RPBE": -1.48, "range": "0.32 eV, 25% of their mean size (0.06 eV without RPBE)", "signs": "agree"}, "rates": {"about": "By transition-state theory, at kT/h over the highest in free energy of the top and the two sides, with no tunnelling, diffusion or count of equivalent paths. Where two fragments meet, a constant is per site, and is to be multiplied by both coverages. The adsorbate's atoms vibrate harmonically on a rigid slab, with imaginary modes and those under 50 cm⁻¹ raised to that, which understates the entropy of what is loosely bound.", "°C": [200, 300, 400], "forward": {"rev-vdW-DF2_zero_point_change_to_the_top_eV": 0.03, "rev-vdW-DF2_prefactor_over_the_top_at_300_°C_per_s": "2.3e+12", "log10_rate_constant_per_s": {"rev-vdW-DF2": [11.4, 11.6, 11.7], "r²SCAN+rVV10": [11.8, 11.9, 12.0], "optB88-vdW": [12.0, 12.1, 12.1], "RPBE": [13.0, 13.1, 13.1], "range": [1.6, 1.5, 1.4], "range_without_RPBE": [0.6, 0.5, 0.4]}}, "backward": {"rev-vdW-DF2_zero_point_change_to_the_top_eV": 0.02, "rev-vdW-DF2_prefactor_over_the_top_at_300_°C_per_s": "4.3e+11", "log10_rate_constant_per_s": {"rev-vdW-DF2": [-1.5, 0.8, 2.4], "r²SCAN+rVV10": [-1.8, 0.6, 2.2], "optB88-vdW": [-1.4, 0.8, 2.4], "RPBE": [-3.4, -0.6, 1.4], "range": [2.0, 1.4, 1.0], "range_without_RPBE": [0.4, 0.2, 0.2]}}}, "in_rev-vdW-DF2": {"apart": {"Mo(N(CH3)2)3*": "Mo to 3 Mo and 3 Si; C to 1 Mo; H to 1 Mo (×2); N to 1 Mo (×2)", "Mo(N(CH3)2)2*": "Mo to 3 Mo and 3 Si; H to 1 Mo; N to 1 Mo", "N(CH3)2*": "N to 2 Mo"}, "along_the_path": {"before": {"eV_against_the_top_on_the_structures_mesh": -0.02, "parting_Mo1–N15_Å": 2.42, "bonded": "Mo to 3 Mo and 3 Si; N to 1 Mo; H to 1 Mo; N to 1 Si"}, "top": {"eV_against_the_top_on_the_structures_mesh": 0.0, "parting_Mo1–N15_Å": 2.68, "bonded": "Mo to 3 Mo and 3 Si; N to 1 Mo; C to 1 Mo; H to 1 Mo; N to 1 Si"}, "after": {"eV_against_the_top_on_the_structures_mesh": -0.12, "parting_Mo1–N15_Å": 3.37, "bonded": "Mo to 3 Mo and 3 Si; N to 1 Mo; C to 1 Mo; H to 1 Mo; N to 1 Si"}}, "at_the_top": {"bonds_to_the_slab_Å": {"Mo1–Si(s)": [2.47, 2.52, 2.57], "Mo1–Mo(s)": [3.0, 3.19, 3.19], "N6–Mo(s)": [2.19], "C7–Mo(s)": [2.69], "H9–Mo(s)": [2.05], "N15–Si(s)": [1.83]}, "own_bonds_Å": {"Mo1–N6": 2.19, "C2–N6": 1.48, "N6–C7": 1.45, "C11–N15": 1.47, "N15–C16": 1.47, "Mo1–N24": 1.98, "C20–N24": 1.45, "N24–C25": 1.46}, "bader_charge_e": -0.55, "bader_charges_e": {"Mo1": 0.93, "C2": 0.29, "N6": -1.06, "C7": 0.26, "C11": 0.31, "N15": -1.33, "C16": 0.31, "C20": 0.34, "N24": -1.04, "C25": 0.32}, "work_function_eV": {"clean": 4.94, "with_it": 3.86}, "d_band_centre_of_the_bonded_atoms_when_clean_eV": -0.34, "largest_move_of_a_slab_atom_Å": 0.2, "wavenumbers_cm-1": "24i 73 93 99 101 126 132 155 158 184 198 209 213 227 252 267 282 284 295 303 311 317 323 346 368 414 467 514 529 533 897 902 930 984 1016 1019 1044 1057 1068 1074 1092 1110 1112 1116 1133 1159 1201 1213 1310 1371 1376 1380 1389 1397 1402 1410 1415 1419 1421 1425 1430 1433 1438 1448 1459 1521 2599 2858 2870 2882 2883 2886 2892 2904 2909 2917 2939 2942 2965 2998 3008 3020 3023 3031", "structure_Å": "Mo1 0.00 0.00 1.01; C2 -2.43 -1.26 2.40; H3 -2.78 -0.22 2.35; H4 -1.92 -1.41 3.36; H5 -3.31 -1.93 2.36; N6 -1.50 -1.57 1.29; C7 -1.00 -2.90 1.56; H8 -0.54 -3.00 2.57; H9 -0.12 -3.16 0.91; H10 -1.81 -3.66 1.51; C11 -0.95 3.18 2.64; H12 -1.88 3.04 2.08; H13 -0.75 4.27 2.71; H14 -1.09 2.80 3.67; N15 0.17 2.49 1.99; C16 1.39 2.74 2.77; H17 1.70 3.80 2.70; H18 2.22 2.11 2.41; H19 1.21 2.52 3.83; C20 0.50 -0.02 4.04; H21 1.38 0.36 4.60; H22 -0.26 0.77 3.98; H23 0.08 -0.86 4.63; N24 0.88 -0.48 2.72; C25 1.85 -1.57 2.81; H26 2.81 -1.19 3.21; H27 1.49 -2.37 3.49; H28 2.05 -2.00 1.82; Mo(s) -0.41 0.83 -2.05; Si(s) 0.85 -1.26 -0.94; Mo(s) 2.25 1.08 -0.97; Mo(s) -1.99 -1.27 -0.83; Si(s) 0.19 2.42 0.16; Si(s) -1.97 1.23 0.04; Mo(s) -0.67 -3.74 -0.97"}}, "notes": ["Whatever has over nine atoms other than H is in a wider cell than the rest. Each energy is taken against its own cell's clean slab.", "In RPBE the top lies below the reactants or the products, so the barrier is only the rise to the higher of those."], "run_times": ["a search for a fragment's poses with the learned potential PET-MAD (118 atoms): 1,616 s on 16 vCPUs (Intel Xeon).", "a search for a step's saddles with the learned potential PET-MAD (118 atoms): 1,941 s on 16 vCPUs (Intel Xeon).", "rev-vdW-DF2 search for a saddle and its ends in our DFT code, with the learned potential PET-MAD choosing the steps (118 atoms): 3,210 s on 16 vCPUs (Intel Xeon).", "rev-vdW-DF2 relaxation of a slab in our DFT code (90 atoms): 49 s on 16 vCPUs (AMD EPYC).", "rev-vdW-DF2 single point on a slab in our DFT code, with a search for lower electronic states, 3 runs (90 to 118 atoms): 79 to 846 s each on 16 vCPUs (AMD EPYC, Intel Xeon).", "r²SCAN+rVV10 single point on a slab in our DFT code, with a search for lower electronic states, 2 runs (90 to 118 atoms): 182 to 504 s each on 16 vCPUs (AMD EPYC, Intel Xeon).", "optB88-vdW single point on a slab in our DFT code, with a search for lower electronic states, 2 runs (90 to 118 atoms): 80 to 248 s each on 16 vCPUs (AMD EPYC, Intel Xeon).", "RPBE single point on a slab in our DFT code, with a search for lower electronic states, 2 runs (90 to 118 atoms): 86 to 135 s each on 16 vCPUs (AMD EPYC, Intel Xeon).", "searches for saddles and their ends with a learned potential, and not DFT (118 atoms): 33 s on one shared H100.", "rev-vdW-DF2 force constants of an adsorbate by finite differences in our DFT code, 5 runs (118 atoms): 824 to 1,070 s each on 16 vCPUs (AMD EPYC)."]}